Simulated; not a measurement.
{"formula": "Ba3Al2S6", "space_group": "C2/c", "property": "electric field gradients and quadrupole couplings", "method": {"name": "r²SCAN+rVV10", "program": "dft", "known_error": "In our tests on 74 crystals, 83 quadrupole couplings of various elements lay typically 10% from the measured ones, and within 25% four times in five, though small ones can be far off."}, "notes": ["The gradients are for atoms at rest. Vzz is the tensor's principal value of largest size. A coupling is the size of eQVzz/h, for the isotope's tabulated quadrupole moment Q (Stone, IAEA, INDC(NDS)-0833, 2021). A site's number counts its element's sites in the structure's order.", "The remaining notes are on the crystal's structure and ground state.", "The gap in r²SCAN+rVV10 is typically 20 to 30% too narrow, by our tests."], "structure": {"cell": {"a": 9.053, "b": 14.452, "c": 8.983, "beta": 91.94}, "sites": [["Ba", "4e", 0, 0.0358, 0.25], ["Ba", "8f", 0.0987, 0.3627, 0.01], ["Al", "8f", 0.1831, 0.1652, 0.5672], ["S", "8f", 0.0587, 0.1433, 0.9565], ["S", "8f", 0.1833, 0.4503, 0.3366], ["S", "8f", 0.2273, 0.3069, 0.6675]], "relaxed_in": "r²SCAN+rVV10", "starting_structure": "a guess, made by putting other elements into another crystal's structure, and relaxing or resizing it with learned potentials"}, "values": {"sites": {"Ba1": {"Vzz_1e21_V_per_m2": 8.76, "asymmetry": 0.64, "isotope": "137Ba", "quadrupole_coupling_size_MHz": 50.0, "highest_NQR_line_MHz": 26.7}, "Ba2": {"Vzz_1e21_V_per_m2": 7.54, "asymmetry": 0.21, "isotope": "137Ba", "quadrupole_coupling_size_MHz": 43.0, "highest_NQR_line_MHz": 21.7}, "Al": {"Vzz_1e21_V_per_m2": 1.9, "asymmetry": 0.78, "Vzz_axis": "at 80° to its shortest bond (to S)", "isotope": "27Al", "quadrupole_coupling_size_MHz": 6.74, "highest_NQR_line_MHz": 1.85}, "S1": {"Vzz_1e21_V_per_m2": 5.41, "asymmetry": 0.52, "isotope": "33S", "quadrupole_coupling_size_MHz": 9.07, "highest_NQR_line_MHz": 4.73}, "S2": {"Vzz_1e21_V_per_m2": 4.97, "asymmetry": 0.15, "isotope": "33S", "quadrupole_coupling_size_MHz": 8.35, "highest_NQR_line_MHz": 4.19}, "S3": {"Vzz_1e21_V_per_m2": -4.34, "asymmetry": 0.07, "isotope": "33S", "quadrupole_coupling_size_MHz": 7.28, "highest_NQR_line_MHz": 3.64}}}, "ground_state": {"method": "r²SCAN+rVV10", "program": "dft", "energy_above_hull_meV_per_atom": 3, "magnetic_order": "none"}, "notes_on_the_results": {"notes": ["By Löwdin's projections, Al's p orbital along the axis of Vzz holds 0.53 electrons, and the two across it 0.58 each on average. These counts move charge from anions to cations, so they compare only between sites with like neighbours, and to about 0.03 electron. In our tests an imbalance of under 0.2 electron followed the gradient poorly."]}, "run_times": {"this_property": ["r²SCAN+rVV10 single point with electric field gradients (22 atoms, 72 k-points): 15 s on 16 vCPUs (AMD EPYC).", "r²SCAN+rVV10 single point (22 atoms, 72 k-points): 20 s on 16 vCPUs (AMD EPYC).", "Together these used 9.3 vCPU-minutes."]}}